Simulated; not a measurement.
{"formula": "LiPdCrO4", "space_group": "Imma", "property": "band gap", "method": {"name": "HSE06, without phonons or spin–orbit coupling", "program": "dft", "known_error": "In our tests on 44 magnetic insulators of 3d metals, HSE06 missed the measured gap, mostly an edge of absorption, by 0.7 eV on average, and was usually too wide."}, "notes": ["Whether the gap is direct is judged in the zone of the magnetic cell, which is twice as large as the crystal's primitive cell and folds its bands.", "The remaining notes are on the crystal's structure and ground state.", "r²SCAN+U can choose the wrong magnetic order, or give one to a crystal that really has none."], "values": {"band_gap_eV": 2.31, "gap_type": "indirect", "least_direct_gap_eV": 2.34, "sizes_of_the_largest_moments_within_atomic_spheres_μB": {"Cr": 2.44}}, "structure": {"cell": {"a": 5.843, "b": 6.01, "c": 8.393}, "sites": [["Li", "4e", 0, 0.25, 0.6373], ["Pd", "4a", 0, 0, 0], ["Cr", "4c", 0.25, 0.25, 0.25], ["O", "8h", 0, 0.0271, 0.2391], ["O", "8i", 0.229, 0.25, 0.0131]], "relaxed_in": "r²SCAN+U (U = 1 eV on Cr)", "starting_structure": "a calculated one from the Alexandria database"}, "ground_state": {"method": "r²SCAN+U", "program": "dft", "energy_above_hull_meV_per_atom": 0, "band_gap_eV": 1.03, "magnetic_order": "antiferromagnetic"}, "run_times": {"this_property": ["HSE06 single point with band energies (28 atoms, 24 k-points, bands at 5 k-points, spin-polarised): 2.0 min on 16 vCPUs (Intel Xeon)."]}}